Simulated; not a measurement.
{"formula": "TiCoIrZn", "space_group": "F-43m", "property": "magnetic ground state among collinear orders", "method": {"name": "r²SCAN", "program": "dft", "known_error": "On metals of V to Ni other than oxides and halides in our tests, it told rightly whether a magnet has a net moment or is an antiferromagnet in 82 of 96, made strong magnets' net moments 14% too large on average, and gave moments to 13 of 22 that have no magnetic order. Its competing phases and elements may have used any of our builds. Put on one zero, their energies agreed within 0.13 meV per atom in nine of ten, but about one magnetic run in fifty ended in another state."}, "notes": ["The moments are spins alone, and a site's is that within a sphere whose radius is about 0.4 of its atom's shortest bond.", "The values with spin–orbit coupling rest on a further run, with no atom moved and the spins started along c. All the others leave it out.", "Plain r²SCAN's moments in the antiferromagnetic metals that we tested were about right where the measured ones are large, but 1 to 2 μB too high where those are about 2 μB or less. Plain r²SCAN also gives moments, small or large, to many metals that have no magnetic order."], "caution": "Some of these results are doubtful; see the notes after them.", "values": {"magnetic_order": "antiferromagnetic", "kind_of_order_is_decided_in_this_method": true, "net_moment_μB_per_formula_unit": 0.0, "site_moments_μB": {"Co": [1.14, -1.14]}, "with_spin_orbit": {"sizes_of_spin_moments_μB": {"Co": 1.16}}, "without_it_on_the_same_k_points": {"sizes_of_spin_moments_μB": {"Co": 1.16}}, "list_of_orders": [{"order": "the ground state's order (spins opposed in 2/3 of the Co–Co pairs at 4.22 Å and 1/3 at 5.96 Å)", "energy_meV_per_magnetic_atom": -28}, {"order": "spins opposed in 2/3 of the Co–Co pairs at 4.22 Å and none at 5.96 Å", "energy_meV_per_magnetic_atom": -22}, {"order": "spins opposed in half of the Co–Co pairs at 4.22 Å and all at 5.96 Å", "energy_meV_per_magnetic_atom": -14.3}, {"order": "parallel spins (0.9 μB on Co)", "energy_meV_per_magnetic_atom": 0}]}, "structure": {"cell": {"a": 5.968}, "sites": [["Ti", "4a", 0, 0, 0], ["Co", "4c", 0.25, 0.25, 0.25], ["Ir", "4d", 0.75, 0.75, 0.75], ["Zn", "4b", 0.5, 0.5, 0.5]], "relaxed_in": "r²SCAN", "starting_structure": "a calculated one from the Open Quantum Materials Database"}, "ground_state": {"method": "r²SCAN", "program": "dft", "energy_above_hull_meV_per_atom": 0}, "notes_on_the_results": {"notes": ["By their coarse meshes of k-points, the list's energies can be several meV off.", "Spins are opposed in 2/3 of the Co–Co pairs at 4.22 Å and in 1/3 at 5.97 Å.", "This is the lowest state found from five collinear starts. The list's distances and energies, per Co, are from rougher runs with fewer k-points, on the structure relaxed from parallel spins. With the two compared states relaxed and with the full k-points, this state lies 30 meV per Co below the state whose large Co spins are parallel. The list leaves out the state without moments, which lies at +26.", "In its magnetic order, a distortion strains the crystal by up to 0.7%, which is averaged out in the structure that is given."]}}